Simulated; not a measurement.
{"formula": "Ba2CdS3", "space_group": "Pnma", "property": "orbital make-up of the electronic states", "method": {"name": "r²SCAN+rVV10, with Löwdin's projections of the states", "program": "our DFT code", "known_error": "In our tests on 61 crystals, our DFT code and VASP agreed within 0.05 eV on a centre and 1 point on a share nine times in ten, but another choice of orbitals often changes a share by 10 to 60% of itself, and typically moves a centre by 0.1 eV, or by 0.3 for an early metal's d and 0.7 for a metal's p."}, "notes": ["Our DFT code projects the states on free atoms' orbitals, made orthogonal by Löwdin's method, and our own script averages over energy, so counts and shares are approximate.", "A shell's centre is the mean energy of the middle 80% of its filled states, over all its element's atoms, and its marks are the means around their 10% and 90% points. Its count includes its share of the bonds, so a formally empty shell has one too.", "In our tests against measurement (in arXiv:1505.05245 and arXiv:2007.11150), r²SCAN put the d states of Zn and Cd 1.6 to 3.2 eV too high.", "Energies are from the valence-band top, and states are counted down to −17 eV. A shell may have gaps between its marks, so its centre is a mean and needn't be a level. Weight in a distant band can pull a mark far out, and the centre too.", "The shares of the highest filled and the lowest empty state are means over any states that are degenerate with them. Those within 0.3 eV can differ, since a flatter band nearby can outweigh that state.", "The rest of the states lies in shells that aren't named, such as most elements' outer s, or in no orbital, as between the atoms. Most metals' empty p shells aren't projected on, so their neighbours' counts and shares take in part of that weight.", "The empty d shell of Ba is projected on for the shares, and not for the counts.", "The d shell of Ba is wide enough to take in part of the neighbours' states, so its weight in the filled states can be too high.", "These states are calculated without spin–orbit coupling, which would split Ba 5p.", "The remaining notes are on the crystal's structure and ground state.", "The gap in r²SCAN+rVV10 is typically 20 to 30% too narrow, by our tests."], "structure": {"cell": {"a": 8.924, "b": 4.345, "c": 17.258}, "sites": [["Ba", "4c", 0.0785, 0.25, 0.2145], ["Ba", "4c", 0.2361, 0.25, 0.9578], ["Cd", "4c", 0.1215, 0.25, 0.6311], ["S", "4c", 0.0149, 0.25, 0.4038], ["S", "4c", 0.1847, 0.25, 0.775], ["S", "4c", 0.3803, 0.25, 0.5722]], "relaxed_in": "r²SCAN+rVV10", "starting_structure": "a measured one from the Crystallography Open Database"}, "values": {"filled_shells": {"Ba 5p": {"electrons_per_atom": 6.0, "centre_eV": -11.86, "lower_mark_eV": -12.7, "upper_mark_eV": -10.7}, "Cd 4d": {"electrons_per_atom": 10.0, "centre_eV": -7.66, "lower_mark_eV": -8.0, "upper_mark_eV": -7.5}, "S 3p": {"electrons_per_atom": 5.4, "centre_eV": -1.33, "lower_mark_eV": -3.2, "upper_mark_eV": -0.4}}, "shares_within_0.3_eV_of_the_valence_band_top_percent": {"S 3p": 91, "Ba 5d": 4, "Cd 4d": 2, "the rest": 3}, "shares_within_0.3_eV_of_the_conduction_band_bottom_percent": {"Ba 5d": 64, "S 3p": 7, "the rest": 28}, "shares_of_the_highest_filled_state_percent": {"S 3p": 93, "Ba 5d": 3, "Cd 4d": 2, "the rest": 3}, "shares_of_the_lowest_empty_state_percent": {"Ba 5d": 83, "S 3p": 4, "Cd 4d": 1, "the rest": 13}}, "ground_state": {"method": "r²SCAN+rVV10", "program": "our DFT code", "energy_above_hull_meV_per_atom": 0, "magnetic_order": "none"}, "notes_on_the_results": {"notes": ["The highest energy at which Ba 5p holds most of the states is −11.09 eV, with no empty range between that and the next filled states."]}, "run_times": {"this_property": ["Our DFT code, r²SCAN+rVV10 single point with density of states, 2 runs (24 atoms, 54 k-points, 364-point k-mesh for the density of states): 71 to 77 s each on 16 vCPUs (AMD EPYC).", "Of these, the runs added for the analysis of the shells (methods run: r²SCAN+rVV10) used 19 vCPU-minutes.", "Of these, the runs added for the analysis of the band edges (methods run: r²SCAN+rVV10) used 21 vCPU-minutes.", "A calculation may also rest on runs that weren't added for it."]}}